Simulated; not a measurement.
{"formula": "MgIn3Bi2", "space_group": "I4_1/amd", "property": "plasma frequency and Fermi velocity", "method": {"name": "r²SCAN+rVV10", "program": "The DFT code and BoltzTraP2 26.3.1", "known_error": "In our tests on 28 metals, its plasma frequencies missed the measured ones by 13% in the median and were mostly too high, most of all in the magnets Fe and FeSn, at 1.7 and 2.6 times the measured."}, "notes": ["BoltzTraP2 interpolated the bands from 2990 irreducible k-points. The sums over the Fermi surface are at 300 K, without spin–orbit coupling. The plasma frequency is Drude's, unscreened. All electrons are taken to have one mean free path λ, which isn't calculated. Correlations that make electrons heavier are left out."], "structure": {"origin_choice": 2, "cell": {"a": 4.728, "c": 30.164}, "sites": [["Mg", "4a", 0, 0.75, 0.125], ["In", "4b", 0, 0.25, 0.375], ["In", "8e", 0, 0.25, 0.2152], ["Bi", "8e", 0, 0.25, 0.059]], "relaxed_in": "r²SCAN+rVV10", "starting_structure": "a calculated one from the Alexandria database"}, "values": {"plasma_frequency_eV": 4.47, "rms_fermi_velocity_1e5_m_per_s": 7.29, "resistivity_times_mean_free_path_1e-16_ohm_m2": 19.3, "lowest_plasma_frequency_eV": 3.75, "highest_plasma_frequency_eV": 4.79, "resistivity_times_mean_free_path_along_best_axis_1e-16_ohm_m2": 16.7, "resistivity_times_mean_free_path_along_worst_axis_1e-16_ohm_m2": 28.3}, "ground_state": {"method": "r²SCAN+rVV10", "program": "dft", "energy_above_hull_meV_per_atom": 69, "magnetic_order": "none"}, "notes_on_the_results": {"notes": ["The plasma frequency is 4.79 eV in the ab plane and 3.75 along c, with a root mean square of 4.47. On their own k-mesh, these sums have 0.40 states per eV and atom at the Fermi level.", "The resistivity times λ is 16.7 × 10⁻¹⁶ Ω m² in the ab plane and 28.3 along c, with a harmonic mean of 19.3."]}, "run_times": {"this_property": ["r²SCAN+rVV10 single point with band energies, 12 runs (12 atoms, 144 k-points): from 9 s (bands at 30 k-points) to 81 s (bands at 1,495 k-points) on 16 vCPUs (AMD EPYC), summing to 8.0 min.", "BoltzTraP2, band interpolation and Boltzmann transport, 6 runs (12 atoms): from 3 s (5 bands, 30 irreducible k-points) to 67 s (6 bands, 2,990 irreducible k-points) on 4 vCPUs (AMD EPYC), summing to 1.7 min.", "Together these used 2.2 vCPU-hours."]}}